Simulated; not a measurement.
{"formula": "La5Re2O12", "space_group": "C2/m", "property": "refractive index and optical absorption", "method": {"name": "r²SCAN by independent particles, moved to HSE06's gap, without excitons, local fields, phonons or spin–orbit coupling", "program": "dft", "known_error": "We have no test on magnets, and in our tests on 54 other crystals with direct gaps over 1.2 eV, it missed the refractive index measured below the gap by 3% on average."}, "notes": ["Spin–orbit coupling, which is left out, may change the gap and this spectrum.", "The onsets share the error of HSE06's gap. In our one test on a magnet of a 4d or 5d metal HSE06's gap was about 2 eV wider than the measured one, and in 44 magnetic insulators of 3d metals it missed by 0.7 eV on average.", "The remaining notes are on the crystal's structure and ground state.", "The magnetic orders were compared without spin–orbit coupling, which is strong on Re, and can change which is lowest.", "r²SCAN can choose the wrong magnetic order, or give one to a crystal that really has none."], "caution": "Some of these results are doubtful; see the notes after them.", "values": {"refractive_index_at_long_wavelengths": 2.48, "electronic_permittivity": 6.17, "refractive_index_at_589_nm": 2.15, "refractive_index_at_589_nm_by_polarisation": {"at 39° from c": 2.08, "at 44° from b": 2.13, "at 19° from a": 2.24}, "birefringence_at_long_wavelengths": 0.898, "birefringence_at_589_nm": 0.16, "abbe_number": null, "onset_of_direct_absorption_at_1_per_μm_eV": 1.24, "onset_above_band_gap_eV": 0.11, "onset_of_direct_absorption_at_10_per_μm_eV": 1.25, "direct_absorption_at_589_nm_per_μm": 1.5, "efficiency_of_an_ideal_solar_cell_0.5_μm_thick_by_direct_absorption_percent": 16.4}, "structure": {"cell": {"a": 13.101, "b": 5.787, "c": 7.988, "beta": 107.86}, "sites": [["La", "2a", 0, 0, 0], ["La", "4i", 0.3098, 0, 0.146], ["La", "4i", 0.3142, 0, 0.6686], ["Re", "4h", 0, 0.2143, 0.5], ["O", "4i", 0.0013, 0, 0.695], ["O", "4i", 0.4991, 0, 0.3392], ["O", "8j", 0.1564, 0.2508, 0.0787], ["O", "8j", 0.1562, 0.2455, 0.5762]], "relaxed_in": "r²SCAN", "starting_structure": "a calculated one from the Alexandria database"}, "ground_state": {"method": "r²SCAN", "program": "dft", "energy_above_hull_meV_per_atom": 41, "magnetic_order": "antiferromagnetic"}, "notes_on_the_results": {"notes": ["Every transition is moved up by 0.88 eV, which makes the least direct gap 1.24 eV, as in HSE06. The band gap in HSE06 is 1.13 eV, and without phonons nothing is absorbed between the two.", "The transition across r²SCAN's least direct gap is weak: its Kane energy 2|p|²/m is 0.03 eV, as a mean over polarisations. No transition at that point up to 3.0 eV higher has a mean Kane energy of 1 eV. But absorption is strong just above that gap, so the transition across the least direct gap doesn't describe the edge.", "Some polarisation reaches 1 per μm at 1.24 eV, and at 1.34 eV all of them do, a spread of 0.10 eV. The first polarisation lies at 8° from b and the last nearly perpendicular to the ab plane, 89° apart.", "Up to 8 eV, the mean ε₂, smoothed by 0.1 eV, has peaks of 8.6 at 1.3 eV, 0.47 at 2.0 eV, 4.1 at 2.7 eV and 6.2 at 5.0 eV.", "Light of 589 nm lies above the direct gap, so the index there is the real part of a complex one, which we haven't tested and which can change fast with the wavelength. The mean index rises by 0.7641 from 656 to 486 nm, for an Abbe number of 1.5, which doesn't count, since the crystal absorbs at or near those wavelengths.", "Sunlight (AM1.5G) offers 43.2 mA/cm² above the band gap of 1.13 eV, of which a film 500 nm thick on a mirror, with no reflection at its front, absorbs 21.6 by direct transitions. With only the radiative loss of a perfect absorber with that gap, a film's efficiency would be 16.4%. That is as uncertain as the absorption near the edge.", "The shift exceeds the gap that it corrects, so the strength of the absorption near the edge is uncertain. Where that absorption is strong, the index is uncertain too, even at long wavelengths. In a magnet one shift for all transitions is crude, and those within an ion's own shell, which colour many such crystals, are missing. If p, d or f levels of Re form a band edge, spin–orbit coupling mixes them, which can brighten a weak or forbidden transition, though not one that parity forbids, and can shrink the spread between polarisations. r²SCAN misplaces the f levels of La, so the transitions from or to them are unreliable.", "HSE06 can hold up moments and open a false gap in a compound of a 4d or 5d metal that is really a metal, as many ruthenates and molybdates are.", "The remaining notes are on the crystal's structure and ground state.", "Without a U, the gap in r²SCAN of a compound with moments on an open d shell can be several times too narrow."]}, "run_times": {"this_property": ["HSE06 single point with band energies, 2 runs (38 atoms, 18 k-points, bands at 8 k-points, spin-polarised): 1.7 to 3.9 min each on 32 vCPUs (Intel Xeon).", "PBEsol+U single point, 6 runs (38 atoms, 6 k-points, spin-polarised): 21 to 28 s each on 4 vCPUs (Intel Xeon), summing to 2.4 min.", "PBEsol+U search for the lowest filling of the orbitals (38 atoms, 6 k-points, spin-polarised, light settings): 10 min on 4 vCPUs (Intel Xeon).", "r²SCAN single point with independent-particle optics (38 atoms, 72 k-points, 36-point k-mesh for the optics, 417 bands, k·p interpolation between the k-points, spin-polarised): 7.3 min on 16 vCPUs (Intel Xeon).", "r²SCAN single point with independent-particle optics (38 atoms, 72 k-points, 1 k-point for the optics, 184 empty bands, spin-polarised): 2.5 min on 16 vCPUs (Intel Xeon).", "Together these used 6.5 vCPU-hours."]}}